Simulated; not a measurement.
{"formula": "Pd2AgAu", "space_group": "Imma", "property": "optical response and colour of a metal", "method": {"name": "r²SCAN", "program": "dft", "known_error": "In our tests on 21 metals, its reflectance near 633 nm missed the measured one by 4 percentage points in the median, but by 19 to 28 in copper, TiN and AuAl₂, and in an earlier test by 38 in VN."}, "notes": ["The spectrum is that of independent particles, without local fields or spin–orbit coupling. The free electrons' damping isn't calculated, but taken as 0.1 eV. The transitions between bands are smeared by 0.1 eV, and their lifetimes, which would smooth peaks and dips, are left out.", "A reflectance is a flat surface's at normal incidence, and the colour is that of its mirror reflection in daylight. They and ε are means over polarisations. The film is free-standing and has that mean ε, and the sunlight is AM1.5G. The sphere is far smaller than the wavelength, and a value for a range is a mean over photon energy.", "r²SCAN puts the filled d bands of Ag and Au too high, so any transitions from them begin too low, in a true metal by some tenths of an eV.", "The lowest plasmon is taken as the first energy at which ε₁ rises through zero with an ε₂ under 2, or under 5 if that zero is sharp."], "caution": "The crystal's structure or ground state is in some doubt; see the notes after the results.", "values": {"unscreened_plasma_energy_of_free_electrons_eV": 5.66, "least_unscreened_plasma_energy_over_polarisations_eV": 5.49, "polarisation_of_plasmon_and_onset": "none, as they are those of the mean ε", "lowest_plasmon_eV": null, "interband_onset_eV": null, "reflectance_percent": {"450 nm": 51, "550 nm": 57, "633 nm": 61, "650 nm": 62}, "permittivity_at_633_nm": {"ε1": -7.4, "ε2": 16}, "interband_ε2": {"0.5 eV": 45, "0.75 eV": 34, "1 eV": 28, "1.25 eV": 23, "1.5 eV": 20, "2 eV": 15, "3 eV": 11, "5 eV": 4.8}, "plasmonic_quality_−ε1/ε2_at_633_nm": 0.46, "colour_CIELAB": {"L*": 80, "a*": 1, "b*": 6, "C*": 6}, "sunlight_absorbed_by_an_opaque_piece_percent": 35, "daylight_through_a_10_nm_film_percent": 30, "width_of_hyperbolic_range_eV": 0.0, "absorption_of_a_small_sphere_in_water_um2_per_um3": {"400 to 700 nm": 20, "700 to 1350 nm": 5.2}, "mean_interband_ε2_from_800_to_2500_nm": 29}, "structure": {"cell": {"a": 5.639, "b": 8.059, "c": 5.655}, "sites": [["Pd", "4a", 0, 0, 0], ["Pd", "4c", 0.25, 0.25, 0.25], ["Ag", "4d", 0.25, 0.25, 0.75], ["Au", "4b", 0, 0, 0.5]], "relaxed_in": "r²SCAN", "starting_structure": "a guess, made by putting other elements into another crystal's structure, and relaxing or resizing it with learned potentials"}, "ground_state": {"method": "r²SCAN", "program": "dft", "energy_above_hull_meV_per_atom": 0, "magnetic_order": "none"}, "notes_on_the_results": {"notes": ["The free electrons' plasma energy is 5.66 eV (5.8 along a, 5.7 along b and 5.5 along c). The mean ε₁ first rises through zero at 6.94 eV, but with an ε₂ of 2.9 that is too damped to count as a plasmon. With such a loss a zero counts only if its width is under a fifth of its energy, and this one's width is more than that energy. The mean ε has no plasmon up to 24 eV.", "The mean ε₂ of the transitions between bands is already over 1 at 0.3 eV, the lowest energy that is looked at, so no onset is given.", "At 633 nm, depending on the polarisation, it reflects 62% along a, 59% along b and 62% along c, a contrast of 3 points.", "The absorption of a small sphere of it in water has no strong, clear peak between 0.5 and 5 eV, but rises to 94 μm² per μm³ by 5 eV. The sphere's plasmon needs ε₁ near −3.5 and a small ε₂.", "The remaining notes are on the crystal's structure and ground state.", "Learned potentials relaxed some other structures of this formula and put them higher, and DFT didn't calculate them, so one may still be lower."]}, "run_times": {"this_property": ["r²SCAN single point with independent-particle optics (8 atoms, 480 k-points, 240-point k-mesh for the optics, 135 bands, k·p interpolation between the k-points): 3.1 min on 4 vCPUs (AMD EPYC)."]}}